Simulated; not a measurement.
{"formula": "KCuZrTeSe2", "space_group": "Cmcm", "property": "orbital make-up of the electronic states", "method": {"name": "r²SCAN+rVV10, with Löwdin's projections of the states", "program": "our DFT code", "known_error": "In our tests on 61 crystals, our DFT code and VASP agreed within 0.05 eV on a centre and 1 point on a share nine times in ten, but another choice of orbitals often changes a share by 10 to 60% of itself, and typically moves a centre by 0.1 eV, or by 0.3 for an early metal's d and 0.7 for a metal's p."}, "notes": ["Our DFT code projects the states on free atoms' orbitals, made orthogonal by Löwdin's method, and our own script averages over energy, so counts and shares are approximate.", "A shell's centre is the mean energy of the middle 80% of its filled states, over all its element's atoms, and its marks are the means around their 10% and 90% points. Its count includes its share of the bonds, so a formally empty shell has one too.", "Energies are from the valence-band top, and states are counted down to −12 eV, or −17 for K 3p, Zr 4d, Te 5s, Te 5p and Se 4p. A shell may have gaps between its marks, so its centre is a mean and needn't be a level. Weight in a distant band can pull a mark far out, and the centre too.", "The shares of the highest filled and the lowest empty state are means over any states that are degenerate with them. Those within 0.3 eV can differ, since a flatter band nearby can outweigh that state.", "The rest of the states lies in shells that aren't named, such as most elements' outer s, or in no orbital, as between the atoms. Most metals' empty p shells aren't projected on, so their neighbours' counts and shares take in part of that weight.", "These states are calculated without spin–orbit coupling, which would split Se 4p and Te 5p, and could mix or swap the make-up of the band edges.", "The remaining notes are on the crystal's structure and ground state.", "r²SCAN+rVV10 puts Cu's and Ag's filled d levels too high, so such a compound's gap is typically 0.6 to 1.1 eV too narrow, and can close."], "structure": {"cell": {"a": 3.939, "b": 15.165, "c": 10.554}, "sites": [["K", "4c", 0, 0.2296, 0.25], ["Cu", "4c", 0, 0.5266, 0.25], ["Zr", "4a", 0, 0, 0], ["Te", "4c", 0, 0.9162, 0.25], ["Se", "8f", 0, 0.3842, 0.5616]], "relaxed_in": "r²SCAN+rVV10", "starting_structure": "a calculated one from the Open Quantum Materials Database"}, "values": {"filled_shells": {"K 3p": {"electrons_per_atom": 6.0, "centre_eV": -14.88, "lower_mark_eV": -15.0, "upper_mark_eV": -14.6}, "Cu 3d": {"electrons_per_atom": 9.7, "centre_eV": -3.06, "lower_mark_eV": -4.3, "upper_mark_eV": -1.6}, "Zr 4d": {"electrons_per_atom": 2.8, "centre_eV": null, "lower_mark_eV": null, "upper_mark_eV": -1.7}, "Te 5s": {"electrons_per_atom": 1.8, "centre_eV": -11.85, "lower_mark_eV": -12.1, "upper_mark_eV": -9.0}, "Te 5p": {"electrons_per_atom": 4.7, "centre_eV": -3.34, "lower_mark_eV": -5.3, "upper_mark_eV": -1.2}, "Se 4p": {"electrons_per_atom": 4.8, "centre_eV": -3.61, "lower_mark_eV": -5.2, "upper_mark_eV": -1.7}}, "shares_within_0.3_eV_of_the_valence_band_top_percent": {"Te 5p": 57, "Cu 3d": 19, "Se 4p": 13, "Zr 4d": 8, "the rest": 3}, "shares_within_0.3_eV_of_the_conduction_band_bottom_percent": {"Zr 4d": 77, "Se 4p": 11, "Te 5p": 2, "Cu 3d": 1, "the rest": 8}, "shares_of_the_highest_filled_state_percent": {"Te 5p": 64, "Cu 3d": 19, "Se 4p": 15, "the rest": 2}, "shares_of_the_lowest_empty_state_percent": {"Zr 4d": 80, "Se 4p": 7, "Cu 3d": 1, "the rest": 11}}, "ground_state": {"method": "r²SCAN+rVV10", "program": "our DFT code", "energy_above_hull_meV_per_atom": 17, "magnetic_order": "none"}, "notes_on_the_results": {"notes": ["Part of Zr 4d lies far down, among the s bands, which pull its lower mark down to −9.0 eV, and can pull its centre too, which comes out at −3.76 eV, so neither is given as a value.", "The highest energy at which K 3p holds most of the states is −14.75 eV, and the next band begins 0.50 eV above that.", "The remaining notes are on the crystal's structure and ground state.", "Spin–orbit coupling takes the ground state's density of states at the Fermi level from 0.00 to 0.04 per eV per atom."]}, "run_times": {"this_property": ["Our DFT code, r²SCAN+rVV10 single point with density of states (12 atoms, 324 k-points, 1,350-point k-mesh for the density of states): 70 s on 16 vCPUs (Intel Xeon)."]}}